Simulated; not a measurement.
{"formula": "MgCu5Ge2", "space_group": "P4/mmm", "property": "relaxed structure and formation energy", "method": {"name": "r²SCAN", "program": "dft", "known_error": "On alloys and other crystals with few anions or none in our tests, it missed measured formation enthalpies by 0.05 eV per atom and volumes by 1.5% on average. Its competing phases and elements may have used any of our builds. Put on one zero, their energies agreed within 0.13 meV per atom in nine of ten, but about one magnetic run in fifty ended in another state."}, "notes": ["The hull is built from a list of measured and predicted phases of these elements, in the same method. Most of those were relaxed by a learned potential and then loosely by DFT, which in a few left the potential's cell as it was.", "In our tests the cohesive energies of 22 transition metals missed by 0.4 eV per atom on average, and a compound carries its elements' errors in proportion.", "The states at the Fermi level are averaged over about 0.1 eV.", "A label such as Cu1 counts that element's sites, in the structure's order.", "The formation energy is relative to hcp Mg, fcc Cu and diamond Ge.", "Our list of phases has no other structure of this formula, so none was compared."], "values": {"formation_energy_eV_per_atom": 0.029, "energy_above_hull_meV_per_atom": 109, "cohesive_energy_eV_per_atom": 3.59, "band_gap_eV": 0.0, "states_at_fermi_level_per_eV_per_atom": 0.21, "unenhanced_sommerfeld_coefficient_mJ_per_K2_per_mol_of_atoms": 0.49, "density_g_per_cm3": 7.61, "volume_Å3_per_atom": 13.3, "magnetic_order": "none", "dimensions_of_bonding": 3, "is_polar": false, "nearest_neighbours_Å": {"Cu–Cu": 2.52, "Cu–Ge": 2.52, "Mg–Cu": 2.67}, "neighbours": {"Mg": "8 Cu at 2.67 Å and 4 Ge at 2.87 Å [2 more Ge at 3.23 Å]", "Cu1": "8 Cu at 2.52 Å and 4 Ge at 2.87 Å", "Cu2": "6 Cu (2 at 2.52 and 4 at 2.87 Å), 4 Ge (2 at 2.52 and 2 at 2.67 Å) and 2 Mg at 2.67 Å", "Ge1": "12 Cu (8 at 2.52 and 4 at 2.87 Å)", "Ge2": "8 Cu at 2.67 Å and 4 Mg at 2.87 Å"}, "lowest_mixture_of_other_formulas": [{"formula": "Cu", "share_of_atoms": 0.438}, {"formula": "Mg2Cu3Ge", "space_group": "P6_3/mmc", "share_of_atoms": 0.375, "formation_energy_eV_per_atom": -0.211, "structure_is_from": "the Materials Project"}, {"formula": "Ge", "share_of_atoms": 0.188}], "energy_above_that_mixture_meV_per_atom": 109}, "structure": {"cell": {"a": 4.059, "c": 6.456}, "sites": [["Mg", "1a", 0, 0, 0], ["Cu", "1d", 0.5, 0.5, 0.5], ["Cu", "4i", 0, 0.5, 0.2679], ["Ge", "1b", 0, 0, 0.5], ["Ge", "1c", 0.5, 0.5, 0]], "relaxed_in": "r²SCAN", "before_relaxation": {"source": "a calculated one from the Open Quantum Materials Database", "space_group": "P4/mmm", "cell": {"a": 4.264, "c": 6.054}, "sites": [["Mg", "1a", 0, 0, 0], ["Cu", "1d", 0.5, 0.5, 0.5], ["Cu", "4i", 0, 0.5, 0.2643], ["Ge", "1b", 0, 0, 0.5], ["Ge", "1c", 0.5, 0.5, 0]]}}, "notes_on_the_results": {"notes": ["DFT reaches this structure both by itself and after a learned potential has taken the relaxation's first steps. No distortion of lower symmetry was looked for, except any that an order of spins or orbitals brings, so the crystal may be unstable against one.", "No lower state came from starting with parallel spins."]}, "run_times": {"relaxation_and_ground_state": ["The learned potential PET-MAD, first guess at the structure, which DFT may not use (8 atoms): 9 s on 4 vCPUs (AMD EPYC).", "r²SCAN single point, 10 runs (8 atoms): from 12 s (96 k-points, spin-polarised) to 26 s (810 k-points) on 4 vCPUs (Intel Xeon), summing to 2.9 min.", "r²SCAN relaxation, 4 runs (8 atoms): from 14 s (150 k-points, 2 steps) to 26 s (384 k-points, 6 steps) on 4 vCPUs (Intel Xeon), summing to 90 s.", "r²SCAN relaxation (8 atoms, 810 k-points, 13 steps): 22 s on 16 vCPUs (Intel Xeon).", "r²SCAN single point with band energies (8 atoms, 392 k-points, bands at 193 k-points): 22 s on 4 vCPUs (Intel Xeon).", "Together these used 26 vCPU-minutes."]}}